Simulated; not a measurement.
{"formula": "C5H4AgF3N2O3S", "space_group": "C2/c", "property": "Bader charges", "method": {"name": "r²SCAN+rVV10, with Bader's analysis of the density", "program": "our DFT code", "known_error": "In our tests on over 100 crystals, our DFT code's and VASP's mean charges of an element differed by 0.01 e in the median, and by about 0.3 e at most, in perchlorates, where our DFT code's match a calculation with all the electrons."}, "notes": ["Sites are numbered by element in the order of the structure's list, and are given only where an element's atoms differ by 0.05 e or more.", "A Bader charge is not an oxidation state: in a salt it's usually smaller, and in an alloy it also counts how the atoms share the space.", "Our own script averages the atoms' charges, and gives any maximum of the density on a bond between two like atoms of a non-metal or metalloid to those atoms.", "The remaining notes are on the crystal's structure and ground state.", "r²SCAN+rVV10 puts Cu's and Ag's filled d levels too high, so such a compound's gap is typically 0.6 to 1.1 eV too narrow, and can close."], "structure": {"cell": {"a": 17.877, "b": 5.166, "c": 18.887, "beta": 92.52}, "sites": [["Ag", "8f", 0.219, 0.1046, 0.2145], ["C", "8f", 0.0403, 0.1917, 0.6308], ["C", "8f", 0.119, 0.1737, 0.4233], ["C", "8f", 0.1313, 0.1959, 0.3513], ["C", "8f", 0.1505, 0.0348, 0.959], ["C", "8f", 0.1919, 0.2082, 0.9201], ["O", "8f", 0.1157, 0.4293, 0.0775], ["O", "8f", 0.134, 0.4777, 0.7049], ["O", "8f", 0.1845, 0.1849, 0.6169], ["N", "8f", 0.1722, 0.0255, 0.3171], ["N", "8f", 0.2021, 0.1781, 0.8514], ["H", "8f", 0.0855, 0.3159, 0.4498], ["H", "8f", 0.1092, 0.3527, 0.3186], ["H", "8f", 0.1434, 0.0679, 0.0147], ["H", "8f", 0.2182, 0.3786, 0.9436], ["S", "8f", 0.1281, 0.3797, 0.6326], ["F", "8f", 0.0178, 0.343, 0.8534], ["F", "8f", 0.0263, 0.0947, 0.5658], ["F", "8f", 0.0439, -0.0033, 0.6771]], "relaxed_in": "r²SCAN+rVV10", "starting_structure": "a measured one from the Crystallography Open Database"}, "values": {"mean_charges_e": {"Ag": 0.68, "C": 0.58, "O": -1.39, "N": -0.72, "H": 0.14, "S": 3.49, "F": -0.67}, "charges_of_unlike_sites_e": {"C1": 1.81, "C2": 0.0, "C3": 0.54, "C4": 0.01, "C5": 0.54, "H1": 0.13, "H2": 0.15, "H3": 0.17, "H4": 0.12}, "mean_basin_volumes_Å3": {"Ag": 18.8, "C": 9.0, "O": 17.2, "N": 11.5, "H": 5.6, "S": 4.7, "F": 15.1}}, "ground_state": {"method": "r²SCAN+rVV10", "program": "our DFT code", "energy_above_hull_meV_per_atom": 325, "magnetic_order": "none"}, "notes_on_the_results": {"notes": ["The basins leave out 3% of the cell, where the density is under 0.001 electrons per bohr³.", "The remaining notes are on the crystal's structure and ground state.", "Its volume ends 9% smaller than in the measured structure from which it began. The calculation leaves out thermal and zero-point expansion."]}, "run_times": {"this_property": ["Our DFT code, r²SCAN+rVV10 single point with Bader charges (76 atoms, 48 k-points): 40 s on 16 vCPUs (AMD EPYC)."]}}